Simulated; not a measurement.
{"formula": "C6H10Cl2CuN14", "space_group": "P2_1/c", "property": "Bader charges", "method": {"name": "r²SCAN+rVV10, with Bader's analysis of the density", "program": "our DFT code", "known_error": "In our tests on over 100 crystals, our DFT code's and VASP's mean charges of an element differed by 0.01 e in the median, and by about 0.3 e at most, in perchlorates, where our DFT code's match a calculation with all the electrons."}, "notes": ["Sites are numbered by element in the order of the structure's list, and are given only where an element's atoms differ by 0.05 e or more.", "A Bader charge is not an oxidation state: in a salt it's usually smaller, and in an alloy it also counts how the atoms share the space.", "Our own script averages the atoms' charges, and gives any maximum of the density on a bond between two like atoms of a non-metal or metalloid to those atoms.", "The remaining notes are on the crystal's structure and ground state.", "Without a U, the gap in r²SCAN+rVV10 of a compound with moments on an open d shell can be several times too narrow.", "r²SCAN+rVV10 can choose the wrong magnetic order, or give one to a crystal that really has none."], "caution": "The crystal's structure or ground state is in some doubt; see the notes after the results.", "values": {"mean_charges_e": {"Cu": 1.09, "C": 0.59, "N": -0.33, "H": 0.12, "Cl": -0.64}, "charges_of_unlike_sites_e": {"C1": 1.1, "C2": 0.34, "C3": 0.34, "N1": -0.8, "N2": -0.07, "N3": -0.89, "N4": -0.07, "N5": -0.37, "N6": -0.18, "N7": 0.07, "H1": 0.23, "H2": 0.13, "H3": 0.09, "H4": 0.1, "H5": 0.07}, "mean_basin_volumes_Å3": {"Cu": 10.5, "C": 7.7, "N": 13.0, "H": 5.5, "Cl": 26.5}}, "structure": {"cell": {"a": 15.369, "b": 6.661, "c": 6.896, "beta": 90.61}, "sites": [["Cu", "2a", 0, 0, 0], ["C", "4e", 0.1232, 0.1565, 0.501], ["C", "4e", 0.2505, 0.5725, 0.9453], ["C", "4e", 0.3378, 0.5642, 0.0502], ["N", "4e", 0.1118, 0.1474, 0.9888], ["N", "4e", 0.1892, 0.0656, 0.9403], ["N", "4e", 0.206, 0.1195, 0.4596], ["N", "4e", 0.2463, 0.2053, 0.9217], ["N", "4e", 0.3748, 0.7319, 0.5328], ["N", "4e", 0.4449, 0.7038, 0.6131], ["N", "4e", 0.4904, 0.1574, 0.8196], ["H", "4e", 0.076, 0.0439, 0.5393], ["H", "4e", 0.2076, 0.6851, 1.0075], ["H", "4e", 0.2587, 0.607, 0.7918], ["H", "4e", 0.33, 0.5242, 0.2026], ["H", "4e", 0.3808, 0.0459, 0.4828], ["Cl", "4e", 0.0585, 0.7185, 0.7244]], "relaxed_in": "r²SCAN+rVV10", "starting_structure": "a measured one from the Crystallography Open Database"}, "ground_state": {"method": "r²SCAN+rVV10", "program": "our DFT code", "energy_above_hull_meV_per_atom": 397, "magnetic_order": "ferromagnetic", "kind_of_order_is_decided_in_this_method": false}, "notes_on_the_results": {"notes": ["The basins leave out 2% of the cell, where the density is under 0.001 electrons per bohr³.", "The remaining notes are on the crystal's structure and ground state.", "Its volume ends 6% smaller than in the measured structure from which it began. The calculation leaves out thermal and zero-point expansion.", "The magnetic order is undecided, since the lowest states are too close to rank with confidence."]}, "run_times": {"this_property": ["Our DFT code, r²SCAN+rVV10 single point with Bader charges (66 atoms, 60 k-points, spin-polarised): 1.9 min on 16 vCPUs (Intel Xeon)."]}}